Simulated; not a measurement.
{"formula": "CsGeI3", "space_group": "R3m", "property": "the band gap in LAK, TASK, mTASK or HLE17, semilocal stand-ins for a hybrid", "method": {"name": "a meta-GGA made for gaps, starting from the crystal as relaxed in r²SCAN+rVV10", "program": "VASP 6.6.1", "settings": {"functional": "LAK"}, "run_in": "LAK", "in_general": "Each meta-GGA is self-consistent on the ground state's structure and magnetic order, without spin–orbit coupling. In our tests against measured gaps, mean errors for s–p semiconductors and wide-gap insulators were: TASK +0.1 and −0.5 eV, mTASK +0.4 and +0.5, LAK −0.2 and −2.4, HLE17 −0.3 and −1.7, and r²SCAN −0.6 and −2.5. All were low for oxides with empty d shells, and TASK averaged −0.7 in oxides and fluorides. VASP gives the levels, and our own scripts find the band edges. Any check in GPAW calls Libxc through a wrapper of our own for LAK and HLE17, and makes some of its PAW files afresh."}, "structure": {"cell": {"a": 8.322, "c": 10.51}, "sites": [["Cs", "3a", 0, 0, 0], ["Ge", "3a", 0, 0, 0.4682], ["I", "9b", 0.1657, 0.8343, 0.3367]], "relaxed_in": "r²SCAN+rVV10", "starting_structure": "a measured one from the Crystallography Open Database"}, "values": {"band_gap_in_LAK_in_eV": 0.83, "excess_of_the_least_direct_gap_over_the_band_gap_in_LAK_in_eV": 0}, "notes_on_the_results": {"notes": ["Band gap in LAK, by VASP, on the structure that r²SCAN+rVV10 gave: 0.83 eV, direct, at the zone-boundary point k = (0, 0, 1.5). Here k is in the reciprocal axes of the conventional cell.", "Band gap in r²SCAN+rVV10 itself, by our DFT code in the ground state: 0.83 eV, direct, at the zone-boundary point k = (0, 0, 1.5)."]}, "run_times": {"this_calculation": ["VASP, LAK ground state and band-edge search (5 atoms, 108 k-points): 77 s on 16 vCPUs (Intel Xeon)."]}}